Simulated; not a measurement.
{"formula": "(NH4)2PaF7", "space_group": "P2_1/c", "property": "band gap", "method": {"name": "HSE06, without phonons or spin–orbit coupling, but for the values that name the coupling", "program": "dft", "known_error": "In our three tests on gaps that end in an empty f level, HSE06 without spin–orbit coupling lay 0 to 1.1 eV above the measured optical gap."}, "notes": ["HSE06's band edges were sought on its k-mesh, at points where the ground state's bands lie at or near their edges, and where its own levels pointed to a narrower gap. So a place that symmetry doesn't fix is usually taken from those bands, and is only rough.", "The change that spin–orbit coupling makes to the gap is from HSE06 made self-consistent with it.", "HSE06's band edges weren't searched for again with the coupling, so its gap with that may really be narrower.", "Coordinates of k are in the reciprocal axes of the conventional cell.", "The remaining notes are on the crystal's structure and ground state.", "Few compounds of Pa have been made, so a missing competing phase is likelier than usual."], "caution": "The crystal's structure or ground state is in some doubt; see the notes after the results.", "structure": {"cell": {"a": 8.069, "b": 6.838, "c": 11.717, "beta": 90.36}, "sites": [["N", "4e", 0.0567, 0.0356, 0.3283], ["N", "4e", 0.4355, 0.5162, 0.1698], ["H", "4e", 0.0287, 0.5578, 0.1085], ["H", "4e", -0.0012, 0.0504, 0.2508], ["H", "4e", 0.1082, 0.6015, 0.8342], ["H", "4e", 0.1489, 0.1384, 0.336], ["H", "4e", 0.3491, 0.5937, 0.2157], ["H", "4e", 0.3756, 0.0918, 0.6252], ["H", "4e", 0.5203, 0.0422, 0.7262], ["H", "4e", 0.4951, 0.6105, 0.1164], ["Pa", "4e", 0.2473, 0.5246, 0.4951], ["F", "4e", 0.0001, 0.5781, 0.5943], ["F", "4e", 0.1856, 0.2461, 0.0783], ["F", "4e", 0.2016, 0.6652, 0.019], ["F", "4e", 0.2065, 0.6638, 0.3246], ["F", "4e", 0.3156, 0.1923, 0.8657], ["F", "4e", 0.3284, 0.5786, 0.6673], ["F", "4e", 0.4911, 0.6647, 0.4551]], "relaxed_in": "r²SCAN+rVV10", "starting_structure": "a measured one from the Crystallography Open Database"}, "values": {"band_gap_eV": 6.31, "gap_type": "indirect", "valence_top_at": "zone-boundary point k = (0.5, 0, 0)", "conduction_bottom_at": "Γ", "least_direct_gap_eV": 6.35, "least_direct_gap_at": "near k = (0.33, 0, −0.11)", "band_gap_with_spin_orbit_eV": 5.98, "gap_type_with_spin_orbit": "direct, or nearly so", "least_direct_gap_with_spin_orbit_eV": 5.98}, "ground_state": {"method": "r²SCAN+rVV10", "program": "dft", "energy_above_hull_meV_per_atom": 0, "band_gap_eV": 4.64, "band_gap_with_spin_orbit_eV": 4.3, "magnetic_order": "none"}, "notes_on_the_results": {"notes": ["The remaining notes are on the crystal's structure and ground state.", "The ground state's band edges weren't searched for again with spin–orbit coupling, so its gap with that may be too wide."]}, "run_times": {"this_property": ["HSE06 single point with band energies, 2 runs (72 atoms, 8 k-points): 4.3 min (bands at 2 k-points) and 5.3 min (bands at 5 k-points) on 16 vCPUs (AMD EPYC).", "HSE06+SOC single point with band energies (72 atoms, 8 k-points, bands at 2 k-points): 14 min on 32 vCPUs (Intel Xeon).", "Together these used 10 vCPU-hours."]}}